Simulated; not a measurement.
{"formula": "YTa3N6", "space_group": "P2_1/m", "property": "Bader charges", "method": {"name": "r²SCAN, with Bader's analysis of the density", "program": "our DFT code", "known_error": "In our tests on over 100 crystals, our DFT code's and VASP's mean charges of an element differed by 0.01 e in the median, and by about 0.3 e at most, in perchlorates, where our DFT code's match a calculation with all the electrons."}, "notes": ["Sites are numbered by element in the order of the structure's list, and are given only where an element's atoms differ by 0.05 e or more.", "A Bader charge is not an oxidation state: in a salt it's usually smaller, and in an alloy it also counts how the atoms share the space.", "Our own script averages the atoms' charges, and gives any maximum of the density on a bond between two like atoms of a non-metal or metalloid to those atoms.", "The values leave out spin–orbit coupling."], "values": {"mean_charges_e": {"Y": 2.06, "Ta": 2.65, "N": -1.67}, "charges_of_unlike_sites_e": {"N1": -1.76, "N2": -1.63, "N3": -1.57, "N4": -1.67, "N5": -1.63, "N6": -1.73}, "mean_basin_volumes_Å3": {"Y": 12.2, "Ta": 9.6, "N": 12.1}}, "structure": {"cell": {"a": 8.531, "b": 3.151, "c": 8.862, "beta": 107.64}, "sites": [["Y", "2e", 0.0761, 0.25, 0.1959], ["Ta", "2e", 0.1641, 0.25, 0.5853], ["Ta", "2e", 0.4849, 0.25, 0.3273], ["Ta", "2e", 0.6807, 0.25, 0.0098], ["N", "2e", 0.1389, 0.25, 0.9496], ["N", "2e", 0.3866, 0.25, 0.5332], ["N", "2e", 0.4719, 0.25, 0.0956], ["N", "2e", 0.6928, 0.25, 0.767], ["N", "2e", 0.7542, 0.25, 0.2732], ["N", "2e", 0.9259, 0.25, 0.5918]], "relaxed_in": "r²SCAN", "starting_structure": "a calculated one from the Alexandria database"}, "ground_state": {"method": "r²SCAN", "program": "our DFT code", "energy_above_hull_meV_per_atom": 58, "magnetic_order": "none"}, "notes_on_the_results": {"notes": ["The remaining notes are on the crystal's structure and ground state.", "At its size, the gap in r²SCAN is typically 20 to 40% too narrow, by our tests, and can be under half the real one."]}, "run_times": {"this_property": ["Our DFT code, r²SCAN single point with Bader charges (20 atoms, 180 k-points): 13 s on 16 vCPUs (AMD EPYC)."]}}